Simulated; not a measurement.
{"formula": "CrTe2", "space_group": "P-3m1", "property": "optical response and colour of a metal", "method": {"name": "r²SCAN+rVV10", "program": "dft", "known_error": "In our tests on 21 metals, its reflectance near 633 nm missed the measured one by 4 percentage points in the median, but by 19 to 28 in copper, TiN and AuAl₂, and in an earlier test by 38 in VN."}, "notes": ["The spectrum is that of independent particles, without local fields or spin–orbit coupling. The free electrons' damping isn't calculated, but taken as 0.1 eV. The transitions between bands are smeared by 0.1 eV, and their lifetimes, which would smooth peaks and dips, are left out.", "A reflectance is a flat surface's at normal incidence, and the colour is that of its mirror reflection in daylight. They and ε are means over polarisations. The film is free-standing and has that mean ε, and the sunlight is AM1.5G. The sphere is far smaller than the wavelength, and a value for a range is a mean over photon energy. The dip is the lowest clear local minimum from 390 to 750 nm, and its place is only rough.", "These are the figures of the magnetic order that is given, and can change much with that order. The plasma energy and colour can be far off if the moments are false. Local fields would change ε most for light polarised perpendicular to its layers.", "The lowest plasmon is taken as the first energy at which ε₁ rises through zero with an ε₂ under 2, or under 5 if that zero is sharp. The strongest peak of energy loss can lie far higher. Over 8 eV ε₁ often grazes zero, so the plasmon can be many eV wide, and another zero could have counted. Its energy hasn't been tested against measurement.", "The remaining notes are on the crystal's structure and ground state.", "r²SCAN+rVV10 can give a metal moments that are too large, or that the real one lacks, and can choose the wrong order.", "r²SCAN's large moments on Cr made several metals' volumes over 5% too large in our tests."], "caution": "The crystal's structure or ground state is in some doubt; see the notes after the results.", "structure": {"cell": {"a": 3.837, "c": 6.116}, "sites": [["Cr", "1a", 0, 0, 0], ["Te", "2d", "1/3", "2/3", 0.2517]], "relaxed_in": "r²SCAN+rVV10", "starting_structure": "a calculated one from the Materials Project"}, "values": {"unscreened_plasma_energy_of_free_electrons_eV": 4.3, "least_unscreened_plasma_energy_over_polarisations_eV": 3.41, "polarisation_of_plasmon_and_onset": "across c", "lowest_plasmon_eV": 17.88, "interband_onset_eV": null, "reflectance_percent": {"450 nm": 42, "550 nm": 38, "633 nm": 31, "650 nm": 31}, "permittivity_at_633_nm": {"ε1": 5.1, "ε2": 7.4}, "dip_in_reflectance": {"wavelength_nm": 650, "reflectance_percent": 31}, "interband_ε2": {"0.5 eV": 19, "0.75 eV": 13, "1 eV": 13, "1.25 eV": 11, "1.5 eV": 9.4, "2 eV": 7.3, "3 eV": 9.2, "5 eV": 6.9}, "colour_CIELAB": {"L*": 67, "a*": -6, "b*": -6, "C*": 9}, "sunlight_absorbed_by_an_opaque_piece_percent": 54, "daylight_through_a_10_nm_film_percent": 39, "width_of_hyperbolic_range_eV": 0.0, "absorption_of_a_small_sphere_in_water_um2_per_um3": {"400 to 700 nm": 16, "700 to 1350 nm": 12}, "mean_interband_ε2_from_800_to_2500_nm": 13}, "ground_state": {"method": "r²SCAN+rVV10", "program": "dft", "energy_above_hull_meV_per_atom": 18, "magnetic_order": "ferromagnetic", "kind_of_order_is_decided_in_this_method": false}, "notes_on_the_results": {"notes": ["The free electrons' plasma energy is 4.30 eV (4.7 across c and 3.4 along c). The plasmon is given for light polarised across c, where the crystal conducts best. That polarisation's ε₁ first rises through zero at 1.64 eV, but with an ε₂ of 8.8 that is too damped to count as a plasmon. The lowest zero that is sharp, or has little loss, is the plasmon at 17.88 eV.", "Up to 8 eV, the mean ε₂ of the transitions between bands has local peaks of 13 at 2.5 eV and 10 at 3.7 eV. For light polarised across c, the ε₂ of the transitions between bands is already over 1 at 0.3 eV, the lowest energy that is looked at, so no onset is given. A clear window, in which it stays under 1 just above the plasmon, is looked for only where the plasmon lies under 5 eV.", "At 633 nm, depending on the polarisation, it reflects 30% across c and 33% along c, a contrast of 3 points.", "Between 0.5 and 5 eV, a small sphere of it in water absorbs with its most prominent peak at 1.68 eV, where its cross-section for each volume is 17 μm² per μm³ and ε is 0.37 + 8.2i for the polarisation that absorbs most. By 5 eV that cross-section has risen further, to 66. The sphere's plasmon needs ε₁ near −3.5 and a small ε₂.", "From 0.79 eV to 1.18 eV, ε₁ is negative for one polarisation and positive for another, and that is the widest of several such stretches. But to count as hyperbolic it has to be larger in size than ε₂ in both, and no such range is 0.05 eV wide. Within that stretch it comes nearest at 0.96 eV, where ε is −13 + 14i across c and 4.4 + 17i along c.", "The remaining notes are on the crystal's structure and ground state.", "The magnetic order is undecided, since the lowest states are too close to rank with confidence."]}, "run_times": {"this_property": ["r²SCAN+rVV10 single point with independent-particle optics (3 atoms, 3,468 k-points, 53 bands, k·p interpolation between the k-points, spin-polarised): 44 s on 16 vCPUs (Intel Xeon)."]}}